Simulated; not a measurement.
{"film": "amorphous In–Ga–Zn oxide (In:Ga:Zn = 4:2:3)", "defect": "an oxygen vacancy", "method": "Plane-wave PAW DFT in VASP 6.6.1, with the potentials In_d, Ga_d_GW, Zn, O and H, at 450 eV, in a periodic amorphous cell of about 72 metal atoms, made self-consistent at the one k-point (¼, ¼, ¼). Each run begins with a rough one in PBEsol, which in a charged cell gives a BRMIX warning, as it starts from neutral atoms. Every run is a single point at a structure that r²SCAN relaxed in our DFT code, in a cell that a learned potential had quenched. A defect's structure is a minimum from a search about one site. It needn't be the lowest there, nor its charge the stable one. The cell has one defect for about 100 O, and a uniform background cancels any charge. Its O are matched to the perfect film's by the least movement, which also names any vacant site, and a distance from the defect is from the nearest of that site and its H. The O K edge is the absorption of X-rays by one O's 1s electron, in the dipole approximation, as the mean of three polarisations. The cell is made self-consistent, without spin, with a whole 1s electron or half of one taken from that O and from the cell, in the meta-GGA r²SCAN or LAK. With that density held, the empty levels are found at four special k-points. A line's energy is its level, plus the cost in total energy of the whole hole in the same functional, plus one constant for each method, which puts crystalline ZnO's highest peak at 537.6 eV, the median of seven published spectra, which span 1.1 eV. Lines are Gaussians, 1 eV wide at half height, and there are no vibrations or excitations of a second electron. Everything is for 528 to 548 eV. The edge is where the cross-section first reaches 0.25 Mb, the mean energy is weighted by it, and a peak is a maximum that stands out by 3% of the highest. An initial-state shift is the depth of r²SCAN's 1s level with no hole, less the mean in the perfect cell. For that, the levels of the half of the atoms that lie furthest from the defect are aligned with the perfect cell's. The O is the hydroxyl's, or at a vacancy the one within 4 Å whose level the vacancy changes most, up or down. It's compared with the O at the same site of the perfect film. A film's spectrum would be the mean over all its O. In, Ga and Zn count as bonded to O within 2.65, 2.35 and 2.5 Å, and to H within 2.45, 2.2 and 2.25, and H to O within 1.3. Sites with no such form, which can be most of them, give no value. Two sites that lead to one form count once, and a quantity is over those that have it in all its methods.", "film's_making": "The film is modelled by 6 cubic, periodic and stoichiometric cells of 168 atoms, with no surface and no hydrogen of their own. A learned potential cooled each from a melt, at 10 K/ps from 1,900 to 700 K, at no pressure. 2 more of this film's cells were dropped for beginning to crystallise. r²SCAN relaxed the cells to zero pressure, though a cube keeps a shear stress of about 1 GPa, and aged them: it put a vacancy (neutral, and +2) or a proton at each O, or a hydride beside each metal atom, relaxed, undid that and relaxed again, and kept any form that was over 0.04 eV lower with no O–O or metal–metal bond. A wider search can still find lower ones. A sputtered or ALD film isn't made so, and its structure may differ.", "known_errors": "At three sites in r²SCAN with a whole hole, a 3×3×3 mesh in place of the four k-points changed the cross-section by 1% on average, and moved the edge and peaks by at most 0.1 eV, though a faint peak can come or go. No larger cell was tried, and no second code has repeated a spectrum.", "lab_check": "Six measured peaks of crystalline β-Ga₂O₃, In₂O₃ and Mg(OH)₂ were compared with our nearest ones. On the scale that we had fixed beforehand, from the highest peaks of ZnO and MgO, r²SCAN's with a whole hole were 1.0 eV off on average, or 30% of the peaks' spacing, which misses our bar of 15%. That matched different peaks of MgO, so after seeing the spectra we set the scale here on ZnO alone. On it the miss is 0.5 eV (15%) with a whole hole in either functional, which is no fresh test. Half a hole does as well on the oxides, but gives no separate first peak in the hydroxide. The heights weren't checked, and we found no measured spectrum of a film like these or of a defect.", "summary_of": "O K edges", "density_g/cm³": 6.04, "cells": 6, "the change from the perfect film in the edge of the most changed O within 4 Å at charge +2, in eV": {"values": 24, "how_many_of_those_are_of_a_form_that": {"relaxes to another structure in HSE06": 3, "leaves a lasting rearrangement of the film": 4, "lies over another that a wider search found at its site": 2}, "mean": {"r²SCAN, whole hole": -0.05, "r²SCAN, half a hole": -0.06, "LAK, whole hole": -0.1}, "standard_deviation": {"r²SCAN, whole hole": 0.64, "r²SCAN, half a hole": 0.61, "LAK, whole hole": 0.66}, "least": {"r²SCAN, whole hole": -1.61, "r²SCAN, half a hole": -1.65, "LAK, whole hole": -1.66}, "most": {"r²SCAN, whole hole": 0.98, "r²SCAN, half a hole": 0.92, "LAK, whole hole": 0.95}, "mean_by_the_atom's_neighbours,_or_for_a_hydroxyl's_H_by_its_O's": {"In2GaZn (5 values)": {"r²SCAN, half a hole": 0.07, "LAK, whole hole": 0.03}, "In3 (3 values)": {"r²SCAN, whole hole": -0.03, "r²SCAN, half a hole": 0.0, "LAK, whole hole": -0.07}, "In3Zn (3 values)": {"r²SCAN, whole hole": -0.5, "r²SCAN, half a hole": -0.46, "LAK, whole hole": -0.62}}}, "the change from the perfect film in the edge of the most changed O within 4 Å at charge 0, in eV": {"values": 23, "how_many_of_those_are_of_a_form_that": {"is shallow in r²SCAN, and may ionise in a larger cell": 5, "leaves a lasting rearrangement of the film": 1}, "mean": {"r²SCAN, whole hole": -0.27, "r²SCAN, half a hole": -0.38, "LAK, whole hole": -0.28}, "standard_deviation": {"r²SCAN, whole hole": 0.25, "r²SCAN, half a hole": 0.29, "LAK, whole hole": 0.26}, "least": {"r²SCAN, whole hole": -0.93, "r²SCAN, half a hole": -1.08, "LAK, whole hole": -1.0}, "most": {"r²SCAN, whole hole": 0.2}, "mean_by_the_atom's_neighbours,_or_for_a_hydroxyl's_H_by_its_O's": {"In2GaZn (3 values)": {"r²SCAN, whole hole": -0.15, "r²SCAN, half a hole": -0.2, "LAK, whole hole": -0.16}, "In3Zn (4 values)": {"r²SCAN, whole hole": -0.32, "r²SCAN, half a hole": -0.4, "LAK, whole hole": -0.34}, "InGaZn (4 values)": {"r²SCAN, whole hole": -0.31, "r²SCAN, half a hole": -0.36, "LAK, whole hole": -0.32}}}, "the change from the perfect film in the mean energy of the most changed O within 4 Å at charge +2, in eV": {"values": 24, "how_many_of_those_are_of_a_form_that": {"relaxes to another structure in HSE06": 3, "leaves a lasting rearrangement of the film": 4, "lies over another that a wider search found at its site": 2}, "mean": {"r²SCAN, whole hole": -0.07, "LAK, whole hole": -0.09}, "standard_deviation": {"r²SCAN, whole hole": 0.19, "r²SCAN, half a hole": 0.23, "LAK, whole hole": 0.2}, "least": {"r²SCAN, whole hole": -0.5, "r²SCAN, half a hole": -0.6, "LAK, whole hole": -0.54}, "most": {"r²SCAN, whole hole": 0.39, "r²SCAN, half a hole": 0.43}, "mean_by_the_atom's_neighbours,_or_for_a_hydroxyl's_H_by_its_O's": {"In2GaZn (5 values)": {"r²SCAN, whole hole": 0.04, "r²SCAN, half a hole": 0.02, "LAK, whole hole": 0.03}, "In3 (3 values)": {"r²SCAN, whole hole": -0.06, "r²SCAN, half a hole": -0.09, "LAK, whole hole": -0.08}, "In3Zn (3 values)": {"r²SCAN, whole hole": -0.08, "r²SCAN, half a hole": -0.18, "LAK, whole hole": -0.12}}}, "the change from the perfect film in the mean energy of the most changed O within 4 Å at charge 0, in eV": {"values": 23, "how_many_of_those_are_of_a_form_that": {"is shallow in r²SCAN, and may ionise in a larger cell": 5, "leaves a lasting rearrangement of the film": 1}, "mean": {"r²SCAN, whole hole": -0.01, "r²SCAN, half a hole": -0.12, "LAK, whole hole": -0.01}, "standard_deviation": {"r²SCAN, whole hole": 0.18, "r²SCAN, half a hole": 0.21}, "least": {"r²SCAN, whole hole": -0.33, "r²SCAN, half a hole": -0.4, "LAK, whole hole": -0.34}, "most": {"LAK, whole hole": 0.4}, "mean_by_the_atom's_neighbours,_or_for_a_hydroxyl's_H_by_its_O's": {"In2GaZn (3 values)": {"r²SCAN, whole hole": -0.09, "r²SCAN, half a hole": -0.21, "LAK, whole hole": -0.09}, "In3Zn (4 values)": {"r²SCAN, whole hole": -0.06, "r²SCAN, half a hole": -0.18, "LAK, whole hole": -0.06}, "InGaZn (4 values)": {"r²SCAN, half a hole": 0.1, "LAK, whole hole": 0.16}}}, "the edge of the most changed O within 4 Å at charge +2, in eV": {"values": 24, "how_many_of_those_are_of_a_form_that": {"relaxes to another structure in HSE06": 3, "leaves a lasting rearrangement of the film": 4, "lies over another that a wider search found at its site": 2}, "mean": {"r²SCAN, whole hole": 531.76, "r²SCAN, half a hole": 531.67, "LAK, whole hole": 531.67}, "standard_deviation": {"r²SCAN, whole hole": 0.73, "r²SCAN, half a hole": 0.76, "LAK, whole hole": 0.74}, "least": {"r²SCAN, half a hole": 530.54, "LAK, whole hole": 530.42}, "most": {"r²SCAN, whole hole": 533.19, "r²SCAN, half a hole": 533.24, "LAK, whole hole": 533.14}, "mean_by_the_atom's_neighbours,_or_for_a_hydroxyl's_H_by_its_O's": {"In2GaZn (5 values)": {"r²SCAN, whole hole": 531.86, "r²SCAN, half a hole": 531.7, "LAK, whole hole": 531.74}, "In3 (3 values)": {"r²SCAN, whole hole": 531.24, "r²SCAN, half a hole": 531.11, "LAK, whole hole": 531.16}, "In3Zn (3 values)": {"r²SCAN, whole hole": 530.93, "r²SCAN, half a hole": 530.86, "LAK, whole hole": 530.78}}}, "the edge of the most changed O within 4 Å at charge 0, in eV": {"values": 23, "how_many_of_those_are_of_a_form_that": {"is shallow in r²SCAN, and may ionise in a larger cell": 5, "leaves a lasting rearrangement of the film": 1}, "mean": {"r²SCAN, whole hole": 531.46, "r²SCAN, half a hole": 531.24, "LAK, whole hole": 531.41}, "standard_deviation": {"r²SCAN, whole hole": 0.43, "r²SCAN, half a hole": 0.45, "LAK, whole hole": 0.46}, "mean_by_the_atom's_neighbours,_or_for_a_hydroxyl's_H_by_its_O's": {"In2GaZn (3 values)": {"r²SCAN, whole hole": 531.8, "r²SCAN, half a hole": 531.63, "LAK, whole hole": 531.75}, "In3Zn (4 values)": {"r²SCAN, whole hole": 531.28, "r²SCAN, half a hole": 531.06, "LAK, whole hole": 531.22}, "InGaZn (4 values)": {"r²SCAN, whole hole": 531.59, "r²SCAN, half a hole": 531.48, "LAK, whole hole": 531.54}}}, "the mean energy of the most changed O within 4 Å at charge +2, in eV": {"values": 24, "how_many_of_those_are_of_a_form_that": {"relaxes to another structure in HSE06": 3, "leaves a lasting rearrangement of the film": 4, "lies over another that a wider search found at its site": 2}, "mean": {"r²SCAN, whole hole": 538.41, "r²SCAN, half a hole": 538.61, "LAK, whole hole": 538.37}, "standard_deviation": {"r²SCAN, whole hole": 0.28, "r²SCAN, half a hole": 0.4, "LAK, whole hole": 0.28}, "least": {"r²SCAN, whole hole": 537.91, "r²SCAN, half a hole": 537.87, "LAK, whole hole": 537.91}, "most": {"r²SCAN, whole hole": 539.0, "r²SCAN, half a hole": 539.38, "LAK, whole hole": 538.98}, "mean_by_the_atom's_neighbours,_or_for_a_hydroxyl's_H_by_its_O's": {"In2GaZn (5 values)": {"r²SCAN, whole hole": 538.53, "r²SCAN, half a hole": 538.76, "LAK, whole hole": 538.5}, "In3 (3 values)": {"r²SCAN, whole hole": 538.1, "r²SCAN, half a hole": 538.16, "LAK, whole hole": 538.06}, "In3Zn (3 values)": {"r²SCAN, whole hole": 538.14, "r²SCAN, half a hole": 538.18, "LAK, whole hole": 538.1}}}, "the mean energy of the most changed O within 4 Å at charge 0, in eV": {"values": 23, "how_many_of_those_are_of_a_form_that": {"is shallow in r²SCAN, and may ionise in a larger cell": 5, "leaves a lasting rearrangement of the film": 1}, "mean": {"r²SCAN, whole hole": 538.49, "r²SCAN, half a hole": 538.6, "LAK, whole hole": 538.47}, "standard_deviation": {"r²SCAN, whole hole": 0.25, "r²SCAN, half a hole": 0.31, "LAK, whole hole": 0.25}, "least": {"r²SCAN, whole hole": 538.0, "r²SCAN, half a hole": 538.02, "LAK, whole hole": 537.99}, "mean_by_the_atom's_neighbours,_or_for_a_hydroxyl's_H_by_its_O's": {"In2GaZn (3 values)": {"r²SCAN, whole hole": 538.58, "r²SCAN, half a hole": 538.69, "LAK, whole hole": 538.56}, "In3Zn (4 values)": {"r²SCAN, whole hole": 538.21, "r²SCAN, half a hole": 538.24, "LAK, whole hole": 538.19}, "InGaZn (4 values)": {"r²SCAN, whole hole": 538.78, "r²SCAN, half a hole": 538.98, "LAK, whole hole": 538.76}}}}